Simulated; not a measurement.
{"formula": "Ba3(AsO4)2", "space_group": "R-3m", "property": "relaxed structure and formation energy", "method": {"name": "r²SCAN", "program": "dft", "known_error": "On oxides and halides in our tests, it missed measured formation enthalpies by 0.07 eV per atom and volumes by 1% on average. Its competing phases and elements may have used any of our builds. Put on one zero, their energies agreed within 0.13 meV per atom in nine of ten, but about one magnetic run in fifty ended in another state."}, "notes": ["A learned potential took the relaxation's first steps, and DFT finished it. No distortion of lower symmetry was looked for, except any that an order of spins or orbitals brings, so the crystal may be unstable against one.", "The hull is built from a list of measured and predicted phases of these elements, in the same method. Most of those were relaxed by a learned potential and then loosely by DFT, which in a few left the potential's cell as it was.", "A label such as Ba1 counts that element's sites, in the structure's order.", "The formation energy is relative to bcc Ba, black As (not its usual form) and O₂ molecules.", "Our list of phases has no other structure of this formula, so none was compared.", "The gap in r²SCAN is typically 20 to 30% too narrow, by our tests."], "values": {"formation_energy_eV_per_atom": -2.524, "energy_above_hull_meV_per_atom": 0, "cohesive_energy_eV_per_atom": 5.18, "band_gap_eV": 5.17, "gap_is_direct": false, "least_direct_gap_eV": 5.38, "density_g_per_cm3": 5.57, "volume_Å3_per_atom": 15.81, "magnetic_order": "none", "dimensions_of_bonding": 3, "is_polar": false, "nearest_neighbours_Å": {"As–O": 1.69, "Ba–O": 2.59}, "neighbours": {"Ba1": "12 O (6 at 2.76 and 6 at 3.34 Å)", "Ba2": "10 O (1 at 2.59, 3 at 2.84 and 6 at 2.95 Å)", "As": "4 O (1 at 1.69 and 3 at 1.70 Å) [AsO₄ tetrahedron]", "O1": "1 As at 1.69 Å and 4 Ba (1 at 2.59 and 3 at 3.34 Å)", "O2": "1 As at 1.70 Å and 4 Ba (1 at 2.76, 1 at 2.84 and 2 at 2.95 Å)"}, "shortest_distances_of_other_pairs_Å": {"Ba–As": 3.53, "Ba–Ba": 3.74}, "lowest_mixture_of_other_formulas": [{"formula": "Ba2As2O7", "space_group": "P-1", "share_of_atoms": 0.846, "formation_energy_eV_per_atom": -2.28, "structure_is_from": "the Materials Project"}, {"formula": "BaO", "space_group": "Fm-3m", "share_of_atoms": 0.154, "formation_energy_eV_per_atom": -2.759, "structure_is_from": "the Materials Project"}], "energy_above_that_mixture_meV_per_atom": -171}, "measured": ["Measured at an unlisted temperature: a = 5.767 Å and c = 21.163 Å (Park and Bluhm, Zeitschrift für Naturforschung B 51, 722, 1996; COD 9016707). The relaxed volume is 1.2% larger. In the measured cell, the relaxed fractional coordinates put every atom within 0.03 Å of its measured place.", "Measured: density 5.612 g/cm³ (trigonal).", "Measured: density 5.6 g/cm³ (trigonal).", "Measured: formation enthalpy -3421 kJ/mol (298 K).", "Measured: formation enthalpy -2.728 eV/atom (298.15 K).", "Measured: formation enthalpy -3421.7 kJ/mol (298.15 K).", "Measured: volume 15.63 Å³/atom (diffraction)."], "structure": {"cell": {"a": 5.783, "c": 21.291}, "sites": [["Ba", "3a", 0, 0, 0], ["Ba", "6c", 0, 0, 0.2061], ["As", "6c", 0, 0, 0.4071], ["O", "6c", 0, 0, 0.3279], ["O", "18h", 0.1595, 0.8405, 0.5659]], "relaxed_in": "r²SCAN", "before_relaxation": {"source": "a measured one from the Crystallography Open Database", "space_group": "R-3m", "cell": {"a": 5.767, "c": 21.163}, "sites": [["Ba", "3a", 0, 0, 0], ["Ba", "6c", 0, 0, 0.2058], ["As", "6c", 0, 0, 0.4069], ["O", "6c", 0, 0, 0.3269], ["O", "18h", 0.1596, 0.8404, 0.5657]]}}, "notes_on_the_results": {"notes": ["Through its 12 O, Ba1 shares faces with 8 Ba, and edges with 6 Ba and 6 As. Through its 10 O, Ba2 shares faces with 7 Ba, edges with 3 As, and corners with 6 Ba and 4 As. Through its 4 O, As shares edges with 6 Ba, and corners with 4 Ba.", "The relaxed crystal is itself among the listed phases, one from the Materials Project, and the Materials Project or the COD lists a sample in its space group.", "No moments survive from a start with parallel spins.", "The band gap is indirect, from the zone-boundary point k = (0, 0, 1.5) to Γ. The least direct gap lies at Γ. Here k is in the reciprocal axes of the conventional cell."]}, "run_times": {"relaxation_and_ground_state": ["r²SCAN single point, 2 runs (13 atoms): 4 s (196 k-points) and 7 s (4×4×4 k-mesh, spin-polarised) on 4 vCPUs (AMD EPYC).", "r²SCAN relaxation (13 atoms, 4×4×4 k-mesh, 5 steps): 8 s on 4 vCPUs (AMD EPYC 9R45).", "r²SCAN single point with band energies, 3 runs (13 atoms, 4×4×4 k-mesh): from 6 s (bands at 11 k-points) to 12 s (bands at 48 k-points) on 4 vCPUs, summing to 29 s.", "Together these used 3.2 vCPU-minutes."]}}